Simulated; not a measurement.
{"formula": "ScNi9Ge2", "space_group": "P4/mmm", "property": "magnetic moments under pressure", "method": {"name": "r²SCAN, from cells of slightly less and more volume with the shape and atoms relaxed, at 0 K", "program": "dft", "known_error": "In our tests of r²SCAN on three strongly magnetic metals, the net moment's fall with pressure was within 12% of the measured one in two of them, but three times too small in YFe₂, and in 29 crystals whose d ln m/d ln V was 1 or more, another meta-GGA found no magnetic order in half, and typically differed by a factor of two in the rest."}, "caution": "The crystal's structure or ground state is in some doubt; see the notes after the results.", "values": {"log_moment_slope_with_log_volume": 1.96, "hydrostatic_bulk_modulus_GPa": 194}, "structure": {"cell": {"a": 3.598, "c": 10.63}, "sites": [["Sc", "1a", 0, 0, 0], ["Ni", "1c", 0.5, 0.5, 0], ["Ni", "2e", 0, 0.5, 0.5], ["Ni", "2h", 0.5, 0.5, 0.3398], ["Ni", "4i", 0, 0.5, 0.1783], ["Ge", "2g", 0, 0, 0.3367]], "relaxed_in": "r²SCAN", "starting_structure": "a calculated one from the Alexandria database"}, "ground_state": {"method": "r²SCAN", "program": "dft", "energy_above_hull_meV_per_atom": 30, "magnetic_order": "ferromagnetic", "kind_of_order_is_decided_in_this_method": false}, "notes_on_the_results": {"notes": ["With 2% less and more volume (steps of 0.02 in ln V), and the shape and atoms relaxed, in the same magnetic order, the pressure changes by +4.05 and −3.69 GPa, which is a bulk modulus of 194 GPa. Each 1% of volume changes a by 0.34% and c by 0.32%.", "The integral of the spin density's size, which is 0.13 μB per atom, changes by −3.82% when squeezed and by +4.02% when stretched, so d ln m/d ln V is 1.96. The net moment changes by −0.023 and +0.024 μB per formula unit.", "The remaining notes are on the crystal's structure and ground state.", "The magnetic order is undecided, since the lowest states are too close to rank with confidence. DFT often gives a metal weak moments that the real one lacks, so this one's may not be real."]}, "run_times": {"this_property": ["r²SCAN relaxation in a fixed cell, 5 runs (12 atoms, 600 k-points, spin-polarised): from 15 s (3 steps) to 23 s (2 steps) on 16 vCPUs, summing to 96 s."]}}